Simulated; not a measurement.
{"formula": "Cs9ScO4", "space_group": "I4/mcm", "property": "band gap", "method": {"name": "HSE06, without phonons or spin–orbit coupling", "program": "dft", "known_error": "In our tests HSE06 left no gap in two magnets that are measured to have one of about 1 eV or more."}, "notes": ["The calculation keeps the crystal's symmetry, so it could miss a gap that needs orbitals or charges to order, or atoms to pair."], "caution": "Some of these results are doubtful; see the notes after them.", "values": {"band_gap_eV": 0.0}, "structure": {"cell": {"a": 15.642, "c": 12.702}, "sites": [["Cs", "4c", 0, 0, 0], ["Cs", "8h", 0.0799, 0.5799, 0], ["Cs", "8h", 0.3351, 0.8351, 0], ["Cs", "16j", 0.2723, 0, 0.25], ["Sc", "4b", 0, 0.5, 0.25], ["O", "16l", 0.0722, 0.5722, 0.3432]], "relaxed_in": "r²SCAN+rVV10", "starting_structure": "a calculated one from the Open Quantum Materials Database"}, "ground_state": {"method": "r²SCAN+rVV10", "program": "dft", "energy_above_hull_meV_per_atom": 0, "band_gap_eV": 0.0, "magnetic_order": "ferromagnetic", "kind_of_order_is_decided_in_this_method": false}, "notes_on_the_results": {"notes": ["Neither spin has a gap at the Fermi level in HSE06.", "HSE06's run for the gap ends with other moments than the ground state's: the net moment per formula unit goes from 0.89 to 1.62 μB.", "The remaining notes are on the crystal's structure and ground state.", "The magnetic order is undecided, since no order with opposed spins was tried. DFT often gives a metal weak moments that the real one lacks, so this one's may not be real."]}, "run_times": {"this_property": ["HSE06 single point with band energies (28 atoms, 2×2×2 k-mesh, bands at 3 k-points, spin-polarised): 21 min on 32 vCPUs (AMD EPYC)."]}}